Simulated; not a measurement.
{"material": "amorphous ZrO₂ on 3C-SiC", "family": "amorphous insulators on silicon, germanium and other cubic channels", "design": {"channel": "3C-SiC", "host": "Zr", "guest": "Zr", "share": 0.1, "nitrogen": 0}, "what": "band alignment of amorphous ZrO₂ and 3C-SiC(001), as the mean of 10 stacks", "method": "A stack is periodic, with two abrupt interfaces on 3C-SiC(001), and has no native oxide, interlayer, hydrogen or fixed charge. Both of the channel's faces end in Si. The insulator has just enough extra anions to take the electrons of the faces' cut bonds. The insulator was melted and quenched between the faces by the learned potential PET-MAD, with every mass set to 25 u, under restraints that keep the channel whole, its back bonds free of anions, the anions apart and the film unpolarised. Then r²SCAN relaxed it for up to about eight steps at one k-point, with the channel's inner planes held, and lined up the two sides by the potentials at their atoms. The insulator's edges are medians over 6 cells of the glass alone, which PET-MAD quenched and r²SCAN relaxed. They are from PBE0 with 1/ε∞ of exact exchange, in one snapshot of PET-MAD's zero-point and 300 K vibrations. The channel's edges are HSE06's at r²SCAN's lattice, with the valence edge raised as spin–orbit coupling raises r²SCAN's. The code is our DFT code, but for the channel's lattice and spin–orbit shift and the glass's ε∞, which are VASP's. The optical permittivity is from r²SCAN in VASP.", "check_against_measurements": {"summary": "This method failed its check, against internal photoemission from one group on 12 channels and photoemission from seven groups on silicon. Between channels, a change in the insulator's conduction edge over the channel's valence edge was 0.68 eV off (root mean square), where 0.5 was allowed and predicting no change gives 0.70. A change of insulator was 0.69 eV off for electrons, against 0.64, and 0.87 for holes, against 0.92. Without silica, both were about twice as far off as predicting no change. Against internal photoemission, the conduction edges of insulators other than silica lay 0.5 eV too low on silicon, on average, and 0.5 eV too high on germanium. Barriers for holes were 0.7 eV too high on average, and Al₂O₃'s and HfO₂'s on silicon 0.9 to 2.3 eV too high. Nine of the alloy channels weren't compared, SiGe among them. The channel's gap, which the barrier for electrons subtracts, is unchecked, as are the density, the permittivity and the bonds.", "properties": {}}, "caveats": ["The potential feels no long-range field, and it sets where the ions near the interface end up, and so the interface's dipole. Melting eight pairs again in r²SCAN moved their mean barriers by up to 0.7 eV, and the standard errors leave that out.", "A stack has a gap if r²SCAN gives it over 0.3 eV at its one k-point. The others are averaged in, and the mean is unsound if they are the majority.", "By our own rule, a cell is partly crystallised if its cations' strongest Bragg peak is over half a perfect crystal's. Glassy ones have 0.15 to 0.4 of it, and some lie between.", "The hybrid's gaps of these glasses can miss those of real films by about 2 eV either way. Silica's is 9.9 eV against a measured 8.9 (Afanas'ev and Stesmans, 2000)."], "percent_of_stacks_with_a_gap": 100.0, "channel_gap_ev": 2.221, "values": {"electron_barrier_ev": 1.965, "hole_barrier_ev": 1.262, "insulator_gap_ev": 5.448, "density_g_cm3": 5.262, "optical_permittivity": 4.525}, "standard_errors_of_sampling": {"electron_barrier_ev": 0.115, "hole_barrier_ev": 0.113, "insulator_gap_ev": 0.046, "density_g_cm3": 0.034, "optical_permittivity": 0.04}, "standard_deviation_between_stacks_ev": 0.347, "with_the_glass_edges_from": {"r2scan": {"electron_barrier_ev": 1.539, "hole_barrier_ev": 0.5}, "hse06": {"electron_barrier_ev": 1.9, "hole_barrier_ev": 1.212}, "dielectric_dependent_pbe0_at_rest": {"electron_barrier_ev": 2.177, "hole_barrier_ev": 1.441}}, "partly_crystallised_but_counted_with_the_rest": {"stacks": "1 of 10", "cells_of_the_glass": "0 of 6"}, "definitions": "The barrier for holes is the channel's valence edge less the insulator's, and that for electrons is the insulator's conduction edge less the channel's. By our own rule, the glass's valence edge passes over one filled level for every 20 anions, which in oxides usually puts it 0.2 to 0.7 eV under the highest, and with nitrogen can put it further. Its conduction edge passes over up to as many empty levels that are spread over fewer than ten atoms.", "run_times": ["r²SCAN and HSE06 on the channel's crystal in our DFT code (8 atoms): 9 s on 16 vCPUs (AMD EPYC).", "melt, quench and vibrations of the glass with PET-MAD, 6 runs (99 atoms): 888 to 1,535 s each on 4 vCPUs (AMD EPYC, Intel Xeon).", "r²SCAN relaxation of the glass in our DFT code, 6 runs (99 atoms): 70 to 394 s each on 16 vCPUs (AMD EPYC, Intel Xeon).", "levels of the glass in our DFT code, once with HSE06 and twice with dielectric-dependent PBE0, 6 runs (99 atoms): 195 to 486 s each on 16 vCPUs (AMD EPYC, Intel Xeon).", "melt and quench of the insulator on the channel with PET-MAD, 10 runs (228 atoms): 1,107 to 1,893 s each on 16 vCPUs (AMD EPYC).", "r²SCAN relaxation of the stack in our DFT code, 10 runs (228 atoms): 96 to 361 s each on 16 vCPUs (AMD EPYC, Intel Xeon)."]}